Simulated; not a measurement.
{"formula": "Ag2BiTe3", "space_group": "Cmcm", "property": "plasma frequency and Fermi velocity", "method": {"name": "r²SCAN+rVV10", "program": "The DFT code and BoltzTraP2 26.3.1", "known_error": "In our tests on 28 metals, its plasma frequencies missed the measured ones by 13% in the median and were mostly too high, most of all in the magnets Fe and FeSn, at 1.7 and 2.6 times the measured."}, "notes": ["BoltzTraP2 interpolated the bands from 10747 irreducible k-points. The sums over the Fermi surface are at 300 K, without spin–orbit coupling. The plasma frequency is Drude's, unscreened. All electrons are taken to have one mean free path λ, which isn't calculated. Correlations that make electrons heavier are left out."], "caution": "The crystal's structure or ground state is in some doubt; see the notes after the results.", "values": {"plasma_frequency_eV": 3.86, "rms_fermi_velocity_1e5_m_per_s": 5.52, "resistivity_times_mean_free_path_1e-16_ohm_m2": 18.9, "lowest_plasma_frequency_eV": 3.5, "highest_plasma_frequency_eV": 4.08, "resistivity_times_mean_free_path_along_best_axis_1e-16_ohm_m2": 17.3, "resistivity_times_mean_free_path_along_worst_axis_1e-16_ohm_m2": 23.1}, "structure": {"cell": {"a": 6.02, "b": 18.041, "c": 6.087}, "sites": [["Ag", "4c", 0, 0.0782, 0.25], ["Ag", "4c", 0, 0.7533, 0.25], ["Bi", "4c", 0, 0.4102, 0.25], ["Te", "4c", 0, 0.243, 0.25], ["Te", "4c", 0, 0.5904, 0.25], ["Te", "4c", 0, 0.9164, 0.25]], "relaxed_in": "r²SCAN+rVV10", "starting_structure": "a calculated one from the Alexandria database"}, "ground_state": {"method": "r²SCAN+rVV10", "program": "dft", "energy_above_hull_meV_per_atom": 81, "magnetic_order": "none"}, "notes_on_the_results": {"notes": ["The plasma frequency is 4.08 eV along c, 3.99 along a and 3.50 along b, with a root mean square of 3.86. On their own k-mesh, these sums have 0.52 states per eV and atom at the Fermi level.", "The resistivity times λ is 17.3 × 10⁻¹⁶ Ω m² along c, 17.4 along a and 23.1 along b, with a harmonic mean of 18.9.", "The remaining notes are on the crystal's structure and ground state.", "The crystal's relaxation began in space group Cc with 12 atoms in the primitive cell, and ended within 0.03 Å of the higher symmetry of space group Cmcm.", "Started from a learned potential's guess instead, DFT relaxes the crystal into another form, with space group C2/c and 27.29 Å³ per atom, which is 32 meV per atom lower, and which the energy above the hull doesn't count."]}, "run_times": {"this_property": ["r²SCAN+rVV10 single point with band energies, 25 runs (12 atoms, 135 k-points): from 34 s (bands at 74 k-points) to 5.0 min (bands at 977 k-points) on 16 vCPUs, summing to 57 min.", "BoltzTraP2, band interpolation and Boltzmann transport, 4 runs (12 atoms): from 3 s (8 bands, 74 irreducible k-points) to 9 s (10 bands, 1,409 irreducible k-points) on 4 vCPUs (AMD EPYC), summing to 20 s.", "BoltzTraP2, band interpolation and Boltzmann transport, 2 runs (12 atoms, 9 bands): 40 s (3,881 irreducible k-points) and 5.3 min (10,747 irreducible k-points) on 32 vCPUs (Intel Xeon).", "Together these used 18 vCPU-hours."]}}